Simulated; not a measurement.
{"formula": "FeTaTe3", "space_group": "P2_1/m", "property": "vacancy", "of": {"defect": "Te vacancy", "site": ["Te", "2e", 0.7865, 0.25, 0.0005], "charge": 0}, "method": {"name": "r²SCAN+rVV10 supercell, relaxed in a fixed cell", "program": "dft", "known_error": "In 25 pure metals the vacancy's energy was 0.3 eV from the measured one on average and up to 1.1 eV off, and five vacancies other than O's in compounds with a gap were 0.2 to 1.1 eV too low; no alloy or metallic compound was checked, and of magnetic compounds only two oxides, whose O vacancies were 0.3 and 0.9 eV too high."}, "notes": ["It is in an antiferromagnetic supercell of 60 atoms that repeats every 10.4 Å.", "In the compound the chemical potential of Te is at most its element's, and wherever it is lower, the vacancy costs less by as much.", "Only the neutral defect was calculated, though in a crystal with a gap a charged one may cost less.", "An element's sites are numbered in the order in which the structure lists them.", "The values leave out spin–orbit coupling.", "The remaining notes are on the crystal's structure and ground state.", "r²SCAN's large moments can open a gap in a chalcogenide or pnictide of Fe, Co or Ni that is really a metal, as FeSe is, though a real gap may also be over twice as wide.", "r²SCAN+rVV10 can choose the wrong magnetic order, or give one to a crystal that really has none."], "values": {"formation_energy_with_its_atom_put_in_its_element_eV": 2.4, "the_same_with_no_atom_moved_eV": 2.86, "element_as": "trigonal Te (space group P3_121)", "change_of_net_moment_muB": null}, "structure": {"cell": {"a": 7.625, "b": 3.692, "c": 10.415, "beta": 114.09}, "sites": [["Fe", "2e", 0.0342, 0.25, 0.402], ["Ta", "2e", 0.9607, 0.25, 0.8008], ["Te", "2e", 0.2285, 0.25, 0.6783], ["Te", "2e", 0.3239, 0.25, 0.3387], ["Te", "2e", 0.7865, 0.25, 0.0005]], "relaxed_in": "r²SCAN+rVV10", "starting_structure": "a calculated one from the Materials Project"}, "ground_state": {"method": "r²SCAN+rVV10", "program": "dft", "energy_above_hull_meV_per_atom": 0, "magnetic_order": "antiferromagnetic"}, "notes_on_the_results": {"notes": ["Of the sites that DFT relaxed, the cheapest is Te3.", "Relaxing moves the nearest atoms: 3 Ta by 0.19 Å outwards on average.", "It has a net moment of 1.79 μB. This cell's electrons don't divide between the spins in whole numbers, as a lone defect's would, so its moment is unsure. The crystal's gap in r²SCAN+rVV10 is 0.07 eV, and the vacancy leaves no level deep in it, and no free electrons or holes. Its filled levels lie in the valence band or near it, so any electrons that it frees lie that low, which doesn't rule out a deep donor. In so small a cell, the vacancy's energy can lie 0.5 eV from a lone one's.", "A learned potential (PET-OMat) gave DFT its first guesses, and found no other low minimum by pushing the atoms around this vacancy. Also relaxed: Te1, 0.18 eV higher (its largest move is Fe's 0.36 Å and its shortest new contact is Fe–Fe at 2.97 Å); Te2, 0.33 eV higher (its largest move is Fe's 0.45 Å)."]}, "run_times": {"this_property": ["The learned potential PET-OMat, relaxations of a supercell with a vacancy (59 atoms, 3 defect positions): 73 s on 16 vCPUs (AMD EPYC).", "r²SCAN+rVV10 relaxation in a fixed cell, 7 runs (6 k-points, spin-polarised): from 81 s (59 atoms, 6 steps) to 2.9 min (59 atoms, 11 steps) on 16 vCPUs (AMD EPYC), summing to 13 min.", "r²SCAN+rVV10 single point, 11 runs (spin-polarised): from 23 s (10 atoms, 144 k-points) to 1.9 min (59 atoms, 24 k-points) on 16 vCPUs (AMD EPYC), summing to 9.5 min.", "r²SCAN+rVV10 single point (10 atoms, 36 k-points, spin-polarised): 21 s on 4 vCPUs (AMD EPYC).", "Together these used 6.4 vCPU-hours.", "Its runs, timed or not, include those on the perfect crystal, but not any shared ones behind its element's energy."]}}